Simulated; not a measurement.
{"formula": "BaFeO3", "space_group": "Cmcm", "property": "Bader charges", "method": {"name": "r²SCAN+U (U = 2.5 eV on Fe), with Bader's analysis of the density", "program": "our DFT code", "known_error": "In our tests on over 100 crystals, our DFT code's and VASP's mean charges of an element differed by 0.01 e in the median, and by about 0.3 e at most, in perchlorates, where our DFT code's match a calculation with all the electrons."}, "notes": ["A Bader charge is not an oxidation state: in a salt it's usually smaller, and in an alloy it also counts how the atoms share the space.", "Our own script averages the atoms' charges, and gives any maximum of the density on a bond between two like atoms of a non-metal or metalloid to those atoms.", "The remaining notes are on the crystal's structure and ground state.", "In our tests on oxides, the gap in r²SCAN with a U missed measured ones by 0.5 eV on average, and was about as often too wide as too narrow.", "r²SCAN+U can choose the wrong magnetic order, or give one to a crystal that really has none.", "With a U, an order of the d orbitals can distort a crystal far more than it really does."], "values": {"mean_charges_e": {"Ba": 1.65, "Fe": 1.74, "O": -1.13}, "mean_basin_volumes_Å3": {"Ba": 22.8, "Fe": 6.6, "O": 12.7}}, "structure": {"cell": {"a": 5.633, "b": 9.917, "c": 4.827}, "sites": [["Ba", "4c", 0, 0.3321, 0.25], ["Fe", "4a", 0, 0, 0], ["O", "4c", 0, 0.8502, 0.25], ["O", "8g", 0.2197, 0.0736, 0.25]], "relaxed_in": "r²SCAN+U (U = 2.5 eV on Fe)", "starting_structure": "a guess, made by putting other elements into another crystal's structure, and relaxing or resizing it with learned potentials"}, "ground_state": {"method": "r²SCAN+U", "program": "our DFT code", "energy_above_hull_meV_per_atom": 88, "magnetic_order": "antiferromagnetic"}, "notes_on_the_results": {"notes": ["The remaining notes are on the crystal's structure and ground state.", "The crystal's relaxation began in space group P6_3/mmc with 10 atoms in the primitive cell, and didn't keep that symmetry.", "The crystal lies 88 meV per atom above another structure of this formula, in space group R3m.", "Against the structure on which the magnetic orders were first compared, the lowest one's relaxation shifts atoms by up to 0.04 Å."]}, "run_times": {"this_property": ["Our DFT code, r²SCAN+U single point with Bader charges (20 atoms, 144 k-points, spin-polarised): 41 s on 16 vCPUs (AMD EPYC)."]}}